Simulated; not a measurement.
{"formula": "CaAl12O19", "space_group": "P6_3mc", "property": "electronic permittivity and Born charges", "method": {"name": "HSE06 perturbation theory, with the ions held, on the structure from r²SCAN", "program": "dft", "known_error": "In our tests of HSE06 on 19 crystals without moments, the electronic permittivity was typically 2% from the measured one, and at worst 35% too low."}, "notes": ["The indices and the reflectance, at normal incidence, hold well below the gap and above the vibrations, and the polarisability is by Clausius and Mossotti's relation. A single permittivity is a mean over directions, and the single index and the reflectance follow from the mean electronic permittivity. The principal indices are listed lowest first, and the birefringence is their spread.", "Tensors have x along a and y in the plane of a and b, and a Born tensor is that of the atom at its site's listed position, with a row for each direction of the field. An element's sites are numbered in the structure's order.", "The structure's stability wasn't tested in HSE06.", "The remaining notes are on the crystal's structure and ground state.", "The gap in r²SCAN is typically 20 to 30% too narrow, by our tests."], "values": {"electronic_permittivity": 3.04, "refractive_index": 1.74, "principal_refractive_indices": [1.738, 1.745, 1.745], "birefringence": 0.006, "reflectance_below_the_gap": 0.073, "electronic_polarisability_Å3_per_formula_unit": 28.3, "electronic_permittivity_tensor": [[3.04, 0, 0], [0, 3.04, 0], [0, 0, 3.02]], "born_charges_e": [{"site": "Ca", "mean": 2.59, "tensor": [[2.53, 0, 0], [0, 2.53, 0], [0, 0, 2.71]]}, {"site": "Al1", "mean": 2.86, "tensor": [[2.63, 0, 0], [0, 2.63, 0], [0, 0, 3.31]]}, {"site": "Al2", "mean": 2.88, "tensor": [[2.8, 0, 0], [0, 2.8, 0], [0, 0, 3.03]]}, {"site": "Al3", "mean": 2.9, "tensor": [[2.89, 0, 0], [0, 2.89, 0], [0, 0, 2.92]]}, {"site": "Al4", "mean": 3.1, "tensor": [[3.06, 0, 0], [0, 3.06, 0], [0, 0, 3.16]]}, {"site": "Al5", "mean": 3.05, "tensor": [[3.03, 0, 0], [0, 3.03, 0], [0, 0, 3.1]]}, {"site": "Al6", "mean": 2.92, "tensor": [[2.9, 0, 0], [0, 2.9, 0], [0, 0, 2.95]]}, {"site": "Al7", "mean": 2.87, "tensor": [[3.01, -0.09, 0.05], [-0.09, 2.91, -0.03], [0.09, -0.05, 2.67]]}, {"site": "Al8", "mean": 2.88, "tensor": [[3.02, -0.07, -0.03], [-0.07, 2.93, 0.02], [-0.05, 0.03, 2.69]]}, {"site": "O1", "mean": -1.94, "tensor": [[-1.83, 0, 0], [0, -1.83, 0], [0, 0, -2.17]]}, {"site": "O2", "mean": -1.89, "tensor": [[-1.85, 0, 0], [0, -1.85, 0], [0, 0, -1.96]]}, {"site": "O3", "mean": -2.02, "tensor": [[-1.87, 0, 0], [0, -1.87, 0], [0, 0, -2.31]]}, {"site": "O4", "mean": -2.01, "tensor": [[-1.87, 0, 0], [0, -1.87, 0], [0, 0, -2.3]]}, {"site": "O5", "mean": -1.98, "tensor": [[-2.1, 0.14, -0.09], [0.14, -1.93, 0.05], [-0.09, 0.05, -1.92]]}, {"site": "O6", "mean": -1.99, "tensor": [[-2.1, 0.15, 0.11], [0.15, -1.93, -0.06], [0.09, -0.05, -1.92]]}, {"site": "O7", "mean": -2.01, "tensor": [[-2.26, 0.33, 0.04], [0.33, -1.88, -0.02], [0.04, -0.03, -1.9]]}, {"site": "O8", "mean": -1.95, "tensor": [[-2.02, 0.06, -0.23], [0.06, -1.95, 0.13], [-0.28, 0.16, -1.89]]}, {"site": "O9", "mean": -1.95, "tensor": [[-2.01, 0.04, 0.26], [0.04, -1.97, -0.15], [0.3, -0.17, -1.87]]}]}, "measured": ["Measured on CaAl12O19 (P63/mmc): refractive index 1.7 (single crystal, approximate, 1-2% Nd)."], "structure": {"cell": {"a": 5.557, "c": 21.905}, "sites": [["Ca", "2b", "1/3", "2/3", 0.0007], ["Al", "2a", 0, 0, 0.0143], ["Al", "2a", 0, 0, 0.2553], ["Al", "2b", "1/3", "2/3", 0.2832], ["Al", "2b", "1/3", "2/3", 0.4466], ["Al", "2b", "1/3", "2/3", 0.5644], ["Al", "2b", "1/3", "2/3", 0.7271], ["Al", "6c", 0.1677, 0.8323, 0.8645], ["Al", "6c", 0.1693, 0.8307, 0.1463], ["O", "2a", 0, 0, 0.1048], ["O", "2a", 0, 0, 0.4027], ["O", "2b", "1/3", "2/3", 0.2005], ["O", "2b", "1/3", "2/3", 0.8097], ["O", "6c", 0.1547, 0.8453, 0.7026], ["O", "6c", 0.1556, 0.8444, 0.3067], ["O", "6c", 0.1811, 0.8189, 0.5059], ["O", "6c", 0.4965, 0.5035, 0.9047], ["O", "6c", 0.497, 0.503, 0.1064]], "relaxed_in": "r²SCAN", "starting_structure": "a calculated one from the Alexandria database"}, "ground_state": {"method": "r²SCAN", "program": "dft", "energy_above_hull_meV_per_atom": 2, "magnetic_order": "none"}, "run_times": {"this_property": ["HSE06 single point (64 atoms, 9 k-points): 45 s on 16 vCPUs (Intel Xeon).", "HSE06 DFPT permittivity and Born charges with their ground state (64 atoms, 9 k-points, further k-points of its own for the field's response): 2.0 min on 32 vCPUs (Intel Xeon).", "Together these used 77 vCPU-minutes."]}}